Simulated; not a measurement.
{"formula": "SrMg2As2", "space_group": "P-3m1", "property": "doping limits", "method": {"name": "r²SCAN+rVV10 supercells of the charged native defects, at one k-point, corrected for their size, and set against HSE06's band edges", "program": "VASP 6.6.1, with our DFT code for the band edges and the permittivity, and pydefect 0.10.1 for the correction", "known_error": "Where two crystals' limits differed by 0.75 eV or more, the one with the lower value had reached the higher measured carrier density in 26 of 26 p-type pairs, mostly against three oxides, and 36 of 47 n-type ones, and in wide gaps the limits can be too hopeful by 0.7 eV or more."}, "notes": ["The limits are from vacancies of Sr, Mg and As; interstitial Sr, Mg and As; the antisites As on Sr, As on Mg, Sr on As and Mg on As. Net charges are in brackets, with any spin. With its electrons paired, each is taken at its usual charges, or, if it has none, at growing charges of both signs, up to one that is too great for it, and beyond 4 only as far as its ions' full charges lead. Unpaired electrons are tried where one of those states has a level for them. A listed state needn't be the defect's stable one anywhere in the gap, and at a high charge may include carriers that the host traps beside it. The supercell has 50 atoms, and its images lie 10.6 Å apart. There, at one mean-value k-point, away from Γ, VASP relaxed 87 defect structures with PBEsol, and then, with r²SCAN+rVV10, each defect's best at each charge that it held. A relaxation stops, often at its first step in the second functional, once it is predicted to gain under 4 meV more in the first or 8 meV in the second, and that gain is counted. One that runs out of steps may have up to 50 meV left. The size correction (after Kumagai and Oba) uses a static permittivity of 12.4 to 14.2 by axis.", "A limit is the Fermi level at which the first of these native defects costs nothing, and says nothing of whether a dopant dissolves or is shallow.", "The remaining notes are on the crystal's structure and ground state.", "The gap in r²SCAN+rVV10 is typically 20 to 30% too narrow, by our tests."], "values": {"host_band_gap_eV": 1.95, "p_type_limit_above_valence_band_eV": -0.24, "n_type_limit_below_conduction_band_eV": -0.4, "growth_for_these_limits": "the best for each doping"}, "structure": {"cell": {"a": 4.401, "c": 7.385}, "sites": [["Sr", "1a", 0, 0, 0], ["Mg", "2d", "1/3", "2/3", 0.3715], ["As", "2d", "1/3", "2/3", 0.738]], "relaxed_in": "r²SCAN+rVV10", "starting_structure": "a calculated one from the Materials Project"}, "ground_state": {"method": "r²SCAN+rVV10", "program": "our DFT code", "energy_above_hull_meV_per_atom": 0, "magnetic_order": "none"}, "notes_on_the_results": {"notes": ["Aligned by the mean electrostatic potential, HSE06's valence-band top lies 0.21 eV below r²SCAN+rVV10's, and its conduction-band bottom 0.06 eV above r²SCAN+rVV10's, whose gap is 1.68 eV with the supercell's settings. The chemical potentials are bounded by the crystal's competing phases, calculated in our DFT code with r²SCAN+rVV10 at 0 K. Any lower form of its own formula is ignored.", "p-type limit: −0.24 eV, counted from the valence-band top into the gap, and so inside the band. Only with the Fermi level there would interstitial Mg (2+) cost nothing. By HSE06's edges that is too near the edge to tell whether p-type doping is hindered. This is in the growth that favours p-type doping most, with chemical potentials, counted from the elements at 0 K, of −2.50 eV for Sr, −1.49 eV for Mg and −0.16 eV for As, in equilibrium with solid Sr₃As₄ from the Materials Project and solid SrAs₃ from the Materials Project.", "In that growth, with the Fermi level at the valence-band top, the formation energies, in the order in which the donors would pin it, are 0.48 eV for interstitial Mg (2+), 0.89 eV for As on Mg (3+), 0.61 eV for As on Mg (2+, spin 1/2), 1.40 eV for interstitial As (3+), 0.66 eV for As on Mg (+), 1.62 eV for interstitial Sr (2+), 1.62 eV for interstitial As (2+, spin 1/2), 2.54 eV for the As vacancy (3+), 5.48 eV for Sr on As (5+), 2.29 eV for the As vacancy (2+, spin 1/2), 4.89 eV for Mg on As (3+), 6.52 eV for Sr on As (4+, spin 1/2), 1.87 eV for interstitial Mg (+, spin 1/2), 2.03 eV for interstitial As (+), 6.22 eV for Sr on As (3+), 2.09 eV for As on Sr (+), 5.12 eV for Mg on As (2+, spin 1/2), 2.60 eV for the As vacancy (+), 6.91 eV for Sr on As (2+, spin 1/2), 5.77 eV for Mg on As (+, spin 1) and 7.98 eV for Sr on As (+, spin 1). Where a defect costs more at a greater charge, by these energies it never takes that charge with the Fermi level in the gap. For a lower form of Sr on As (4+, spin 1/2) there is only a rough estimate from PBEsol, by which it would pin the Fermi level later. Interstitial Mg (2+) has 6 Mg at 2.91 Å, 6 As at 2.96 to 2.98 Å and 2 Sr at 3.73 Å.", "n-type limit: −0.40 eV, counted from the conduction-band bottom into the gap, and so inside the band. Only with the Fermi level there would the Mg vacancy (2−) cost nothing. This is in the growth that favours n-type doping most, with chemical potentials, counted from the elements at 0 K, of −0.60 eV for Sr, 0.00 eV for Mg and −2.60 eV for As, in equilibrium with elemental Mg and solid Sr₂MgAs₂ from OQMD.", "In that growth, with the Fermi level at the conduction-band bottom, the formation energies, in the order in which the acceptors would pin it, are 0.81 eV for the Mg vacancy (2−), 1.85 eV for the Sr vacancy (2−), 3.42 eV for Mg on As (3−), 2.87 eV for Mg on As (2−, spin 1/2), 4.96 eV for interstitial As (3−), 5.60 eV for As on Sr (3−), 4.82 eV for interstitial As (2−, spin 1/2), 2.66 eV for Mg on As (−, spin 1), 5.85 eV for As on Sr (2−, spin 1/2), 4.56 eV for interstitial As (−), 5.31 eV for Sr on As (−) and 6.25 eV for As on Sr (−). Where a defect costs more at a greater charge, by these energies it never takes that charge with the Fermi level in the gap. Around the Mg vacancy (2−), its 4 nearest As (at first 2.67 to 2.71 Å away) move about 0.1 Å outwards, and its 3 nearest Mg (at first 3.17 Å away) move about 0.25 Å inwards.", "As on Sr (3+), As on Sr (2+), Mg on As (5+) and Mg on As (4+) are left out, since each doesn't hold that charge here, and takes electrons from the valence band or from distant atoms. The As vacancy (3−), the As vacancy (−), the As vacancy (2−), As on Sr (5−), As on Sr (4−), Sr on As (3−) and Sr on As (2−) are left out, since each doesn't hold that charge here, and gives electrons to the conduction band or to distant atoms. Whether a defect holds a charge was tested only in PBEsol or r²SCAN, so a state that is left out might be held with the Fermi level between r²SCAN's band edge and HSE06's. Both limits lie beyond r²SCAN's own band edges, so such a state could pin the Fermi level sooner. A hole or an electron in a wide orbital that is made of a band's own states is taken to move with that band's edge from r²SCAN to HSE06. The formation energies above include that change, which is 0.06 eV for interstitial Mg (+, spin 1/2)."]}, "run_times": {"this_property": ["Our DFT code, r²SCAN single point, 2 runs (5 atoms): 6 s (75 k-points) and 7 s (375 k-points) on 4 vCPUs (AMD EPYC).", "Our DFT code, r²SCAN single point with band energies, 2 runs (5 atoms, 75 k-points): 7 s (bands at 25 k-points) and 9 s (bands at 69 k-points) on 4 vCPUs (AMD EPYC).", "Our DFT code, HSE06 single point with band energies (5 atoms, 75 k-points, bands at 4 k-points): 20 s on 16 vCPUs (AMD EPYC).", "Our DFT code, r²SCAN single point with band energies (5 atoms, 196 k-points, bands at 4 k-points): 6 s on 4 vCPUs (AMD EPYC).", "Our DFT code, r²SCAN DFPT Γ-point phonons, permittivity and Born charges with their ground state (5 atoms, 144 k-points, 320-point k-mesh for the density and further k-points of its own for the field's response): 20 s on 16 vCPUs (AMD EPYC).", "pydefect, finite-size charge corrections, 123 runs: 2 to 5 s each on 4 vCPUs, summing to 6.3 min.", "Its runs, timed or not, include those on the perfect crystal, and any on an element, but not those behind its hull of competing phases."]}}